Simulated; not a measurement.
{"formula": "Th3SnN3", "space_group": "C2/m", "property": "band gap", "method": {"name": "HSE06, without phonons or spin–orbit coupling", "program": "dft", "known_error": "In our tests HSE06 left no gap in two magnets that are measured to have one of about 1 eV or more."}, "notes": ["The calculation keeps the crystal's symmetry, so it could miss a gap that needs orbitals or charges to order, or atoms to pair."], "caution": "The crystal's structure or ground state is in some doubt; see the notes after the results.", "structure": {"cell": {"a": 14.355, "b": 3.982, "c": 12.495, "beta": 120.45}, "sites": [["Th", "4i", 0.1254, 0, 0.4362], ["Th", "4i", 0.127, 0, 0.8995], ["Th", "4i", 0.3481, 0, 0.7982], ["Sn", "4i", 0.3882, 0, 0.3341], ["N", "4i", 0.0633, 0, 0.1986], ["N", "4i", 0.3072, 0, 0.5941], ["N", "4i", 0.3306, 0, 0.9843]], "relaxed_in": "r²SCAN", "starting_structure": "a calculated one from the Alexandria database"}, "values": {"band_gap_eV": 0.0, "sizes_of_the_largest_moments_within_atomic_spheres_μB": {"Sn": 0.11}}, "ground_state": {"method": "r²SCAN", "program": "dft", "energy_above_hull_meV_per_atom": 0, "band_gap_eV": 0.0, "band_gap_with_spin_orbit_eV": 0.0, "magnetic_order": "ferromagnetic", "kind_of_order_is_decided_in_this_method": false}, "notes_on_the_results": {"notes": ["Neither spin has a gap at the Fermi level in HSE06.", "The remaining notes are on the crystal's structure and ground state.", "The magnetic order is undecided, since a rougher run with opposed spins, which are slight within the atomic spheres, ended near or below parallel spins and wasn't followed up. DFT often gives a metal weak moments that the real one lacks, so this one's may not be real."]}, "run_times": {"this_property": ["HSE06 single point with band energies (14 atoms, 54 k-points, bands at 11 k-points, spin-polarised): 2.5 min on 16 vCPUs (Intel Xeon)."]}}